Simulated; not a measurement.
{"formula": "KPuO2(NO3)3", "space_group": "C2/c", "property": "relaxed structure and formation energy", "method": {"name": "r²SCAN+U (U = 1 eV on Pu)", "program": "dft", "known_error": "On 18 oxides and halides of Np and Pu in our tests, each left out of the fit of its elements' energies, it missed measured formation enthalpies by 0.04 eV per atom on average, but, partly against estimated enthalpies, it put some halides 0.05 to 0.27 too low."}, "notes": ["The values with spin–orbit coupling rest on a further run, with no atom moved and the spins started along c. All the others leave it out.", "The hull is built from a list of measured and predicted phases of these elements, in the same method. Most of those were relaxed by a learned potential and then loosely by DFT, which in a few left the potential's cell as it was.", "The energies of the metals with a U, and of O₂, F₂ and Cl₂, each have a shift that is fitted to measured formation enthalpies.", "The density takes Pu's mass number as 244.", "A label such as N1 counts that element's sites, in the structure's order.", "The formation energy is relative to bcc K, Pu's fitted energy, N₂ molecules and O₂'s fitted energy.", "Our list of phases has no other structure of this formula, so none was compared.", "The moments on plutonium are the spins alone, without the orbital moment, which opposes the spin and is usually as large or larger. The real moments on plutonium, and their order, may be quite different, or they may vanish.", "Plutonium has no stable isotope, so this crystal is radioactive.", "The formation energy isn't corrected for spin–orbit coupling.", "In our tests on NpO₂ and PuO₂, the gap in r²SCAN+U was 0.9 to 1.4 eV too narrow (against the measured gaps in McCleskey et al., J. Appl. Phys. 113, 013515, 2013).", "r²SCAN+U can choose the wrong magnetic order, or give one to a crystal that really has none."], "caution": "Some of these results are doubtful; see the notes after them.", "values": {"formation_energy_eV_per_atom": -1.227, "energy_above_hull_meV_per_atom": 0, "band_gap_eV": 2.09, "density_g_per_cm3": 3.7, "volume_Å3_per_atom": 14.05, "magnetic_order": "ferromagnetic", "kind_of_order_is_decided_in_this_method": false, "net_moment_μB_per_formula_unit": 2.0, "band_gap_with_spin_orbit_eV": 2.03, "dimensions_of_bonding": 3, "is_polar": false, "nearest_neighbours_Å": {"N–O": 1.21, "Pu–O": 1.73, "K–O": 2.9}, "neighbours": {"K": "14 O at 2.90 to 3.34 Å", "Pu": "8 O (2 at 1.73, 2 at 2.46 and 4 at 2.48 Å, the nearest two 180° apart) [distorted PuO₈ hexagonal bipyramid]", "N1 and N2": "3 O at 1.21 to 1.27 Å", "O1 and O6": "1 N at 1.21 Å and 2 K at 3.02 to 3.15 Å", "O2, O3 and O5": "1 N at 1.27 Å, 1 Pu at 2.46 to 2.48 Å and 1 K at 3.04 to 3.34 Å", "O4": "1 Pu at 1.73 Å and 1 K at 2.90 Å"}, "shortest_distances_of_other_pairs_Å": {"K–N": 3.45}, "lowest_mixture_of_other_formulas": [{"formula": "N2O4", "space_group": "Im-3", "share_of_atoms": 0.375, "formation_energy_eV_per_atom": -0.275, "structure_is_from": "the Materials Project"}, {"formula": "KNO3", "space_group": "Pnma", "share_of_atoms": 0.312, "formation_energy_eV_per_atom": -1.148, "structure_is_from": "the Materials Project"}, {"formula": "PuO2", "space_group": "Fm-3m", "share_of_atoms": 0.188, "formation_energy_eV_per_atom": -3.613, "structure_is_from": "the Materials Project"}, {"formula": "O2", "share_of_atoms": 0.125}], "energy_above_that_mixture_meV_per_atom": -88}, "structure": {"cell": {"a": 13.574, "b": 9.328, "c": 7.929, "beta": 116.43}, "sites": [["K", "4c", 0.25, 0.25, 0], ["Pu", "4e", 0, 0.2419, 0.25], ["N", "4e", 0, 0.5512, 0.25], ["N", "8f", 0.1613, 0.0833, 0.5687], ["O", "4e", 0, 0.6813, 0.25], ["O", "8f", 0.0716, 0.4785, 0.3847], ["O", "8f", 0.0947, 0.0213, 0.4175], ["O", "8f", 0.0963, 0.2424, 0.1623], ["O", "8f", 0.1495, 0.2183, 0.5747], ["O", "8f", 0.2314, 0.0177, 0.6992]], "relaxed_in": "r²SCAN+U (U = 1 eV on Pu)", "before_relaxation": {"source": "a guess, made by putting other elements into another crystal's structure, and relaxing or resizing it with learned potentials", "space_group": "C2/c", "cell": {"a": 13.759, "b": 9.75, "c": 8.117, "beta": 116.27}, "sites": [["K", "4c", 0.25, 0.25, 0], ["Pu", "4e", 0, 0.2378, 0.25], ["N", "4e", 0, 0.5362, 0.25], ["N", "8f", 0.1584, 0.0837, 0.5633], ["O", "4e", 0, 0.6613, 0.25], ["O", "8f", 0.07, 0.466, 0.3833], ["O", "8f", 0.0935, 0.025, 0.4138], ["O", "8f", 0.0939, 0.2388, 0.1591], ["O", "8f", 0.1461, 0.2134, 0.5704], ["O", "8f", 0.2277, 0.02, 0.6914]]}}, "notes_on_the_results": {"notes": ["DFT reaches this structure both by itself and after a learned potential has taken the relaxation's first steps. No distortion of lower symmetry was looked for, except any that an order of spins or orbitals brings, so the crystal may be unstable against one.", "The lowest orders that were compared lie within 1 meV per magnetic atom of each other, so in this method the crystal would order only below about 10 K, if at all, unless other pairs of spins couple more strongly.", "Through its 8 O, Pu shares edges with 3 N. Through its 3 O, each N shares an edge with 1 Pu. That count leaves out K.", "The relaxed crystal is itself among the listed phases, one built by analogy with a form of KUN₃O₁₁.", "The magnetic order is undecided, since the lowest states are too close to rank with confidence.", "Occupations of the f shells' natural orbitals, out of 1 for each spin, with U = 1 eV on Pu: Pu, majority 0.99 × 2, 0.69, 0.37 × 2, 0.15, 0.02 and minority 0.63, 0.27 × 2, 0.14, 0.02 × 2, 0.01. These 5f orbitals are found without spin–orbit coupling, which would mix them, so the real states are combinations of them.", "The electrons with a U may settle in several states, and this is the lowest that a search found in this cell.", "Whether the band gap is direct is left open, since the calculated cell is nearly 3 copies of a smaller one, whose bands it folds together."]}, "run_times": {"relaxation_and_ground_state": ["The learned potential PET-OMat, first guess at the structure, which DFT may not use (32 atoms): 13 s on 4 vCPUs (Intel Xeon).", "r²SCAN+U single point, 20 runs (spin-polarised): from 19 s to 3.5 min (both of those: 32 atoms, 24 k-points) on 16 vCPUs, summing to 32 min.", "r²SCAN+U single point, 3 runs (32 atoms, light settings): from 60 s (12 k-points, spin-polarised) to 1.8 min (24 k-points) on 4 vCPUs (Intel Xeon), summing to 4.4 min.", "r²SCAN+U search for the lowest filling of the orbitals, 3 runs (32 atoms, 9 k-points, spin-polarised, light settings): 55 s to 5.4 min each on 4 vCPUs (Intel Xeon), summing to 11 min.", "r²SCAN+U relaxation, 3 runs (32 atoms, spin-polarised): from 3.9 min (18 k-points, 8 steps) to 5.8 min (24 k-points, 16 steps) on 16 vCPUs (Intel Xeon), summing to 14 min.", "r²SCAN+U single point with band energies, 3 runs (32 atoms, spin-polarised): from 50 s (18 k-points, bands at 14 k-points) to 2.1 min (80 k-points, bands at 65 k-points) on 16 vCPUs (Intel Xeon), summing to 4.8 min.", "r²SCAN+U+SOC single point with band energies (32 atoms, 18 k-points, bands at 14 k-points): 3.6 min on 16 vCPUs (Intel Xeon).", "Together these used 16 vCPU-hours."]}}